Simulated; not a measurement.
{"formula": "YScBiTe", "space_group": "R3m", "property": "optical response and colour of a metal", "method": {"name": "r²SCAN+rVV10", "program": "dft", "known_error": "In our tests on 21 metals, its reflectance near 633 nm missed the measured one by 4 percentage points in the median, but by 19 to 28 in copper, TiN and AuAl₂, and in an earlier test by 38 in VN."}, "notes": ["The spectrum is that of independent particles, without local fields or spin–orbit coupling. The free electrons' damping isn't calculated, but taken as 0.1 eV. The transitions between bands are smeared by 0.1 eV, and their lifetimes, which would smooth peaks and dips, are left out.", "A reflectance is a flat surface's at normal incidence, and the colour is that of its mirror reflection in daylight. They and ε are means over polarisations. The film is free-standing and has that mean ε, and the sunlight is AM1.5G. The sphere is far smaller than the wavelength, and a value for a range is a mean over photon energy. The dip is the lowest clear local minimum from 390 to 750 nm, and its place is only rough.", "These are the figures of the magnetic order that is given, and can change much with that order. The plasma energy and colour can be far off if the moments are false.", "The lowest plasmon is taken as the first energy at which ε₁ rises through zero with an ε₂ under 2, or under 5 if that zero is sharp. The strongest peak of energy loss can lie far higher. Over 8 eV ε₁ often grazes zero, so the plasmon can be many eV wide, and another zero could have counted. Its energy hasn't been tested against measurement.", "The remaining notes are on the crystal's structure and ground state.", "r²SCAN+rVV10 can give a metal moments that are too large, or that the real one lacks, and can choose the wrong order."], "caution": "The crystal's structure or ground state is in some doubt; see the notes after the results.", "structure": {"cell": {"a": 4.195, "c": 22.27}, "sites": [["Y", "3a", 0, 0, 0], ["Sc", "3a", 0, 0, 0.1723], ["Bi", "3a", 0, 0, 0.5785], ["Te", "3a", 0, 0, 0.7581]], "relaxed_in": "r²SCAN+rVV10", "starting_structure": "a calculated one from the Alexandria database"}, "values": {"unscreened_plasma_energy_of_free_electrons_eV": 2.18, "least_unscreened_plasma_energy_over_polarisations_eV": 1.67, "polarisation_of_plasmon_and_onset": "across c", "lowest_plasmon_eV": 15.28, "interband_onset_eV": 0.4, "reflectance_percent": {"450 nm": 36, "550 nm": 35, "633 nm": 40, "650 nm": 40}, "permittivity_at_633_nm": {"ε1": 8.0, "ε2": 12}, "dip_in_reflectance": {"wavelength_nm": 530, "reflectance_percent": 34}, "interband_ε2": {"0.5 eV": 4.6, "0.75 eV": 19, "1 eV": 17, "1.25 eV": 11, "1.5 eV": 8.2, "2 eV": 12, "3 eV": 10, "5 eV": 9.2}, "colour_CIELAB": {"L*": 67, "a*": 4, "b*": 0, "C*": 4}, "sunlight_absorbed_by_an_opaque_piece_percent": 61, "daylight_through_a_10_nm_film_percent": 40, "width_of_hyperbolic_range_eV": 0.02, "absorption_of_a_small_sphere_in_water_um2_per_um3": {"400 to 700 nm": 12, "700 to 1350 nm": 5.9}, "mean_interband_ε2_from_800_to_2500_nm": 13}, "ground_state": {"method": "r²SCAN+rVV10", "program": "dft", "energy_above_hull_meV_per_atom": 80, "magnetic_order": "ferromagnetic", "kind_of_order_is_decided_in_this_method": false}, "notes_on_the_results": {"notes": ["The free electrons' plasma energy is 2.18 eV (2.4 across c and 1.7 along c). The plasmon is given for light polarised across c, where the crystal conducts best. That polarisation's ε₁ first rises through zero at 0.45 eV, but with an ε₂ of 8.7 that is too damped to count as a plasmon. The lowest zero that is sharp, or has little loss, is the plasmon at 15.28 eV.", "Up to 8 eV, the mean ε₂ of the transitions between bands has local peaks of 18 at 0.8 eV, 12 at 1.9 eV and 13 at 3.6 eV. For light polarised across c, the ε₂ of the transitions between bands first reaches 1 at 0.40 eV. A clear window, in which it stays under 1 just above the plasmon, is looked for only where the plasmon lies under 5 eV.", "Between 0.5 and 5 eV, a small sphere of it in water absorbs with its most prominent peak at 1.29 eV, where its cross-section for each volume is 7.3 μm² per μm³ and ε is 4.5 + 13i for the polarisation that absorbs most. By 5 eV that cross-section has risen further, to 48. The sphere's plasmon needs ε₁ near −3.5 and a small ε₂.", "From 0.32 eV to 0.44 eV, ε₁ is negative for one polarisation and positive for another. But to count as hyperbolic it has to be larger in size than ε₂ in both, and no such range is 0.05 eV wide. Within that stretch it comes nearest at 0.37 eV, where ε is −14 + 11i across c and 8.6 + 5.3i along c.", "The remaining notes are on the crystal's structure and ground state.", "The magnetic order is undecided, since the lowest states are too close to rank with confidence."]}, "run_times": {"this_property": ["r²SCAN+rVV10 single point with independent-particle optics (4 atoms, 2,048 k-points, 69 bands, k·p interpolation between the k-points, spin-polarised): 86 s on 16 vCPUs (Intel Xeon)."]}}